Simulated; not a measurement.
{"formula": "PtSe", "space_group": "P4_2/mmc", "property": "spin–orbit splittings at the band edges", "method": {"name": "r²SCAN with spin–orbit coupling", "program": "dft", "known_error": "In our tests on 11 semiconductors with no atom heavier than tellurium, r²SCAN's split-off energies were typically 5% under the measured ones (in Carrier and Wei, arXiv:cond-mat/0403409), while its gaps are usually too narrow, and its spin splittings have had only one test against measurement (Sakano et al., arXiv:1205.3005)."}, "notes": ["The bands, and so the gap, were made self-consistent with spin–orbit coupling, with no atom moved.", "The crystal has an inversion, which with time reversal keeps every level twofold, so no band's spins are split.", "The remaining notes are on the crystal's structure and ground state.", "The ground state's two gaps alone don't show whether spin–orbit coupling has inverted the bands."], "caution": "Some of these results are doubtful; see the notes after them.", "values": {"r²SCAN_gap_without_the_coupling_eV": 0.2, "r²SCAN_gap_with_the_coupling_eV": 0.29, "valence_top_at": "M", "conduction_bottom_at": "M", "valence_spin_splitting_meV": 0, "valence_spin_splitting_coefficient_α_eV_Å": 0, "conduction_spin_splitting_meV": 0, "conduction_spin_splitting_coefficient_α_eV_Å": 0}, "structure": {"cell": {"a": 3.669, "c": 6.433}, "sites": [["Pt", "2c", 0, 0.5, 0], ["Se", "2e", 0, 0, 0.25]], "relaxed_in": "r²SCAN", "starting_structure": "a calculated one, made by putting other elements into a structure from the Materials Project or the Crystallography Open Database and relaxing it with the learned potential PET-OMat"}, "ground_state": {"method": "r²SCAN", "program": "dft", "energy_above_hull_meV_per_atom": 17, "magnetic_order": "none"}, "notes_on_the_results": {"notes": ["In so narrow a gap the coupling may have inverted the bands, which this calculation doesn't check.", "Without the coupling, neither edge is a threefold level that lies clear of the other bands, so no split-off energy is given.", "The remaining notes are on the crystal's structure and ground state.", "In r²SCAN, a gap as narrow as this crystal's is often half the real one, or less."]}, "run_times": {"this_property": ["r²SCAN+SOC single point with band energies (4 atoms, 192 k-points, with a search for the band edges): 25 s on 16 vCPUs (Intel Xeon)."]}}